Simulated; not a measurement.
{"formula": "Ga2AsP", "space_group": "R3m", "property": "electric field gradients and quadrupole couplings", "method": {"name": "r²SCAN", "program": "dft", "known_error": "In our tests on 74 crystals, 83 quadrupole couplings of various elements lay typically 10% from the measured ones, and within 25% four times in five, though small ones can be far off."}, "notes": ["The gradients are for atoms at rest. Vzz is the tensor's principal value of largest size. A coupling is the size of eQVzz/h, for the isotope's tabulated quadrupole moment Q (Stone, IAEA, INDC(NDS)-0833, 2021). A site's number counts its element's sites in the structure's order.", "The remaining notes are on the crystal's structure and ground state.", "The gap in r²SCAN is typically 20 to 30% too narrow, by our tests."], "caution": "The crystal's structure or ground state is in some doubt; see the notes after the results.", "values": {"sites": {"Ga1": {"Vzz_1e21_V_per_m2": -0.57, "asymmetry": 0.0, "isotope": "69Ga", "quadrupole_coupling_size_MHz": 2.36, "highest_NQR_line_MHz": 1.18}, "Ga2": {"Vzz_1e21_V_per_m2": 0.53, "asymmetry": 0.0, "isotope": "69Ga", "quadrupole_coupling_size_MHz": 2.21, "highest_NQR_line_MHz": 1.1}, "As": {"Vzz_1e21_V_per_m2": 1.59, "asymmetry": 0.0, "Vzz_axis": "along c (towards a neighbouring Ga)", "isotope": "75As", "quadrupole_coupling_size_MHz": 11.9, "highest_NQR_line_MHz": 5.97}, "P": {"Vzz_1e21_V_per_m2": -0.65, "asymmetry": 0.0}}}, "structure": {"cell": {"a": 3.93, "c": 19.261}, "sites": [["Ga", "3a", 0, 0, 0], ["Ga", "3a", 0, 0, 0.4952], ["As", "3a", 0, 0, 0.6224], ["P", "3a", 0, 0, 0.1226]], "relaxed_in": "r²SCAN", "starting_structure": "a calculated one from the Materials Project"}, "ground_state": {"method": "r²SCAN", "program": "dft", "energy_above_hull_meV_per_atom": 10, "magnetic_order": "none"}, "notes_on_the_results": {"notes": ["By Löwdin's projections, As's p orbital along the axis of Vzz holds 1.21 electrons, and the two across it 1.22 each on average. These counts move charge from anions to cations, so they compare only between sites with like neighbours, and to about 0.03 electron. In our tests an imbalance of under 0.2 electron followed the gradient poorly.", "The remaining notes are on the crystal's structure and ground state.", "Another structure of this formula, one from Alexandria in space group I-42d, lies 6 meV per atom below the crystal."]}, "run_times": {"this_property": ["r²SCAN single point with electric field gradients (4 atoms, 500 k-points): 5 s on 4 vCPUs (AMD EPYC).", "r²SCAN single point (4 atoms, 500 k-points): 7 s on 4 vCPUs (AMD EPYC).", "Together these used 48 vCPU-seconds."]}}